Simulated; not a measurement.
{"formula": "C20H28N2O10", "space_group": "P-1", "property": "relaxed structure and formation energy", "method": {"name": "r²SCAN+rVV10", "program": "dft", "known_error": "On molecular and organic crystals with hydrogen in our tests, none with a Hubbard U, it put 14 formation energies 0.1 eV per atom below their measured enthalpies, and made volumes 5% too small, on average. Its competing phases and elements may have used any of our builds. Put on one zero, their energies agreed within 0.13 meV per atom in nine of ten, but about one magnetic run in fifty ended in another state."}, "notes": ["The hull is built from a list of measured and predicted phases of these elements, in the same method. Most of those were relaxed by a learned potential and then loosely by DFT, which in a few left the potential's cell as it was.", "The formation energy leaves out zero-point energy, which matters with so much hydrogen, and in our tests those of compounds rich in N–H bonds lay 0.06 to 0.19 eV per atom below their measured enthalpies.", "The cohesive energy is relative to free atoms, and not to free molecules.", "An organic compound can lie far above the hull and still keep, since its bonds change only over high barriers.", "The groups are judged by their atoms' distances, and leave out bonds to metals.", "A label such as C1 counts that element's sites, in the structure's order.", "The formation energy is relative to graphite, H₂ molecules, O₂ molecules and N₂ molecules.", "Our list of phases has no other structure of this formula, so none was compared.", "In a crystal of molecules, the gap in r²SCAN+rVV10 was typically 35 to 45% narrower than by G₀W₀ in our tests."], "values": {"formation_energy_eV_per_atom": -0.473, "energy_above_hull_meV_per_atom": 122, "cohesive_energy_eV_per_atom": 4.77, "band_gap_eV": 3.68, "gap_is_direct": false, "least_direct_gap_eV": 3.79, "density_g_per_cm3": 1.51, "volume_Å3_per_atom": 8.39, "magnetic_order": "none", "covalent_groups_of_non_metals_per_formula_unit": {"C6H10O4": 1, "C7H7NO2": 2, "H2O": 2}, "dimensions_of_bonding": 0, "is_polar": false, "nearest_neighbours_Å": {"H–O": 0.97, "H–N": 1.01, "C–H": 1.08, "C–O": 1.22, "C–C": 1.38}, "neighbours": {"C1": "2 O at 1.22 and 1.32 Å (123° apart) and 1 C at 1.50 Å", "C2 and C8": "2 H at 1.09 to 1.10 Å (106 to 107° apart) and 2 C at 1.50 to 1.52 Å (C–C–C 112 to 113°)", "C3": "1 O at 1.26 Å, 1 N at 1.33 Å and 1 C at 1.47 Å", "C4": "3 C (2 at 1.40 and 1 at 1.47 Å)", "C5": "1 O at 1.34 Å and 2 C at 1.40 Å", "C6, C7, C9 and C10": "1 H at 1.08 to 1.09 Å and 2 C at 1.38 to 1.40 Å (C–C–C 119 to 121°)", "H1": "1 O at 1.01 Å, facing 1 O at 1.55 Å (O–H···O 168°)", "H2, H3, H5, H7, H8, H9, H13 and H14": "1 C at 1.08 to 1.10 Å", "H4": "1 O at 1.04 Å, facing 1 O at 1.48 Å (O–H···O 168°)", "H6": "1 N at 1.02 Å, facing 1 O at 1.90 Å (N–H···O 167°)", "H10 and H11": "1 O at 0.97 Å, facing 1 O at 1.80 to 1.88 Å (O–H···O 154 to 170°)", "H12": "1 N at 1.01 Å, facing 1 O at 2.10 Å (N–H···O 148°)", "O1 and O4": "1 H at 1.01 to 1.04 Å and 1 C at 1.32 to 1.34 Å", "O2 and O3": "1 C at 1.22 to 1.26 Å", "O5": "2 H at 0.97 Å (107° apart)", "N": "2 H at 1.01 and 1.02 Å (119° apart) and 1 C at 1.33 Å"}, "lowest_mixture_of_other_formulas": [{"formula": "H2O", "space_group": "R-3", "share_of_atoms": 0.4, "formation_energy_eV_per_atom": -1.067, "structure_is_from": "the Materials Project"}, {"formula": "C", "share_of_atoms": 0.325}, {"formula": "NH3·H2O", "space_group": "Pbca", "share_of_atoms": 0.233, "formation_energy_eV_per_atom": -0.675}, {"formula": "CH4", "space_group": "I-43m", "share_of_atoms": 0.042, "formation_energy_eV_per_atom": -0.258, "structure_is_from": "the Materials Project"}], "energy_above_that_mixture_meV_per_atom": 122}, "structure": {"cell": {"a": 5.193, "b": 9.463, "c": 11.692, "alpha": 115.98, "beta": 93.26, "gamma": 99.71}, "sites": [["C", "2i", 0.0537, 0.1247, 0.2887], ["C", "2i", 0.0537, 0.9918, 0.5582], ["C", "2i", 0.0672, 0.7939, 0.0094], ["C", "2i", 0.0826, 0.7357, 0.107], ["C", "2i", 0.0975, 0.6029, 0.2782], ["C", "2i", 0.1352, 0.4337, 0.8052], ["C", "2i", 0.1403, 0.3671, 0.8893], ["C", "2i", 0.143, 0.1212, 0.4118], ["C", "2i", 0.3129, 0.7742, 0.1925], ["C", "2i", 0.3193, 0.709, 0.2776], ["H", "2i", 0.063, 0.5173, 0.6349], ["H", "2i", 0.1034, 0.1099, 0.6427], ["H", "2i", 0.1772, 0.2456, 0.4885], ["H", "2i", 0.1869, 0.1874, 0.159], ["H", "2i", 0.2373, 0.9482, 0.542], ["H", "2i", 0.2756, 0.8816, 0.9046], ["H", "2i", 0.3087, 0.5146, 0.8042], ["H", "2i", 0.3175, 0.3966, 0.9559], ["H", "2i", 0.3358, 0.0883, 0.4049], ["H", "2i", 0.3088, 0.5768, 0.5151], ["H", "2i", 0.464, 0.6679, 0.6553], ["H", "2i", 0.4677, 0.831, 1.003], ["H", "2i", 0.4866, 0.8586, 0.1956], ["H", "2i", 0.4957, 0.7383, 0.3446], ["O", "2i", 0.1158, 0.5393, 0.3602], ["O", "2i", 0.1549, 0.2072, 0.0407], ["O", "2i", 0.1756, 0.9199, 0.7637], ["O", "2i", 0.2497, 0.1824, 0.2428], ["O", "2i", 0.3284, 0.5741, 0.5973], ["N", "2i", 0.2898, 0.8445, 0.9742]], "relaxed_in": "r²SCAN+rVV10", "before_relaxation": {"source": "a measured one from the Crystallography Open Database", "space_group": "P-1", "cell": {"a": 5.169, "b": 10.102, "c": 11.747, "alpha": 115.05, "beta": 90.33, "gamma": 100.64}, "sites": [["C", "2i", 0.0521, 0.1217, 0.2885], ["C", "2i", 0.0534, 0.9937, 0.5577], ["C", "2i", 0.0645, 0.7878, 0.0034], ["C", "2i", 0.0796, 0.7319, 0.1011], ["C", "2i", 0.0942, 0.6122, 0.276], ["C", "2i", 0.1325, 0.4297, 0.8066], ["C", "2i", 0.1376, 0.3694, 0.893], ["C", "2i", 0.14, 0.1147, 0.4081], ["C", "2i", 0.305, 0.7745, 0.1857], ["C", "2i", 0.3105, 0.7154, 0.2728], ["H", "2i", 0.0474, 0.501, 0.6371], ["H", "2i", 0.0897, 0.0935, 0.6303], ["H", "2i", 0.1651, 0.2158, 0.4787], ["H", "2i", 0.1879, 0.2028, 0.1762], ["H", "2i", 0.2225, 0.9592, 0.5407], ["H", "2i", 0.2748, 0.8722, 0.9078], ["H", "2i", 0.2816, 0.4988, 0.8037], ["H", "2i", 0.2919, 0.3977, 0.9491], ["H", "2i", 0.3133, 0.0847, 0.3987], ["H", "2i", 0.3215, 0.5815, 0.5262], ["H", "2i", 0.4444, 0.6518, 0.6402], ["H", "2i", 0.4467, 0.8333, 0.9962], ["H", "2i", 0.454, 0.8439, 0.1834], ["H", "2i", 0.4627, 0.7455, 0.3305], ["O", "2i", 0.1137, 0.5562, 0.3618], ["O", "2i", 0.1574, 0.218, 0.0451], ["O", "2i", 0.1659, 0.9345, 0.7679], ["O", "2i", 0.2421, 0.1975, 0.2506], ["O", "2i", 0.3125, 0.5933, 0.599], ["N", "2i", 0.2888, 0.8414, 0.9679]]}}, "measured": ["Measured at 150 K: a = 5.169 Å, b = 10.102 Å, c = 11.747 Å, α = 115.05°, β = 90.33° and γ = 100.64° (Tothadi and Desiraju, Crystal Growth & Design, 2012; COD 4507094). The relaxed volume is 7.4% smaller. In the measured cell, the relaxed fractional coordinates put every atom but H within 0.22 Å of its measured place, and every H within 0.28 Å. A measured place of H is often rough, above all where it was found with X-rays, which hardly see H and put it too near the atom that it is bonded to."], "notes_on_the_results": {"notes": ["DFT reaches this structure both by itself and after a learned potential has taken the relaxation's first steps. No distortion of lower symmetry was looked for, except any that an order of spins or orbitals brings, so the crystal may be unstable against one.", "Its volume ends 7% smaller and its cell's b ends 6% shorter than in the measured structure from which it began. The calculation leaves out thermal and zero-point expansion.", "The strongest bonds, judged by their lengths, form separate C₆H₁₀O₄, C₇H₇O₂N and H₂O groups, and the shortest contact between those is H–O at 1.48 Å. Between atoms other than H it is O–O at 2.51 Å.", "No moments survive from a start with parallel spins.", "The band gap is indirect, from the zone-boundary point k = (0, 0.5, 0) to the zone-boundary point k = (0.5, −0.5, 0). The least direct gap lies at a point near k = (0.16, −0.45, 0.05). Here k is in the reciprocal axes of the conventional cell."]}, "run_times": {"relaxation_and_ground_state": ["The learned potential PET-MAD, first guess at the structure, which DFT may not use (60 atoms): 37 s on 4 vCPUs (AMD EPYC).", "r²SCAN+rVV10 single point, 2 runs (60 atoms, 24 k-points, spin-polarised): 11 to 23 s each on 16 vCPUs.", "r²SCAN+rVV10 relaxation, 5 runs (60 atoms): from 9 s (16 k-points, 2 steps) to 35 s (24 k-points, 15 steps) on 16 vCPUs (AMD EPYC), summing to 1.7 min.", "r²SCAN+rVV10 single point with band energies, 2 runs (60 atoms, 24 k-points): 10 s (bands at 30 k-points) and 16 s (bands at 69 k-points) on 16 vCPUs (AMD EPYC).", "Together these used 46 vCPU-minutes."]}}